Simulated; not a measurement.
{"formula": "Zr4In2CO", "space_group": "P-3m1", "property": "Bader charges", "method": {"name": "r²SCAN, with Bader's analysis of the density", "program": "our DFT code", "known_error": "In our tests on over 100 crystals, our DFT code's and VASP's mean charges of an element differed by 0.01 e in the median, and by about 0.3 e at most, in perchlorates, where our DFT code's match a calculation with all the electrons."}, "notes": ["Sites are numbered by element in the order of the structure's list, and are given only where an element's atoms differ by 0.05 e or more.", "A Bader charge is not an oxidation state: in a salt it's usually smaller, and in an alloy it also counts how the atoms share the space.", "Our own script averages the atoms' charges, and gives any maximum of the density on a bond between two like atoms of a non-metal or metalloid to those atoms.", "Electrons between the atoms, as in an electride, count as an atom's unless the density has a maximum there."], "structure": {"cell": {"a": 3.325, "c": 14.933}, "sites": [["Zr", "2d", "1/3", "2/3", 0.0838], ["Zr", "2d", "1/3", "2/3", 0.4144], ["In", "2d", "1/3", "2/3", 0.7482], ["C", "1a", 0, 0, 0], ["O", "1b", 0, 0, 0.5]], "relaxed_in": "r²SCAN", "starting_structure": "a calculated one from the Open Quantum Materials Database"}, "values": {"mean_charges_e": {"Zr": 1.41, "In": -0.94, "C": -2.22, "O": -1.54}, "charges_of_unlike_sites_e": {"Zr1": 1.58, "Zr2": 1.25}, "mean_basin_volumes_Å3": {"Zr": 15.5, "In": 27.8, "C": 14.6, "O": 11.0}}, "ground_state": {"method": "r²SCAN", "program": "our DFT code", "energy_above_hull_meV_per_atom": 100, "magnetic_order": "none"}, "run_times": {"this_property": ["Our DFT code, r²SCAN single point with Bader charges (8 atoms, 900 k-points): 28 s on 4 vCPUs (Intel Xeon)."]}}